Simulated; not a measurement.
{"formula": "KAc2RuO5", "space_group": "P4/mbm", "property": "electric field gradients and quadrupole couplings", "method": {"name": "r²SCAN", "program": "dft", "known_error": "In our tests on 74 crystals, none a known magnet or with a U, 83 quadrupole couplings lay typically 10% from the measured ones, but small ones can be far off, and in four salts with nearly degenerate d orbitals Fe's Mössbauer splittings were mostly 1.6 to 3 times too large."}, "notes": ["The gradients are for atoms at rest. Vzz is the tensor's principal value of largest size. A coupling is the size of eQVzz/h, for the isotope's tabulated quadrupole moment Q (Stone, IAEA, INDC(NDS)-0833, 2021). A site's number counts its element's sites in the structure's order.", "We haven't compared a gradient at Ac with measurement, so the known error doesn't cover it.", "The gradients are those of the magnetic state, whose order, uneven filling of the orbitals or slight distortion can give a site a gradient or an asymmetry that the structure's symmetry forbids. Where it makes a site's atoms differ, the largest is given. An NQR line leaves out the hyperfine field of that order, which would split it.", "The values leave out spin–orbit coupling.", "The remaining notes are on the crystal's structure and ground state.", "The magnetic orders were compared without spin–orbit coupling, which is strong on Ru, and can change which is lowest.", "r²SCAN can choose the wrong magnetic order, or give one to a crystal that really has none."], "caution": "The crystal's structure or ground state is in some doubt; see the notes after the results.", "values": {"sites": {"K": {"Vzz_1e21_V_per_m2": -1.71, "asymmetry": 0.0, "Vzz_axis": "along c (towards a neighbouring O)", "isotope": "39K", "quadrupole_coupling_size_MHz": 2.49, "highest_NQR_line_MHz": 1.25}, "Ac": {"Vzz_1e21_V_per_m2": 22.7, "asymmetry": 0.24}, "Ru": {"Vzz_1e21_V_per_m2": 14.5, "asymmetry": 0.21, "isotope": "101Ru", "quadrupole_coupling_size_MHz": 161, "highest_NQR_line_MHz": 47.9}, "O1": {"Vzz_1e21_V_per_m2": 0.48, "asymmetry": 0.0, "isotope": "17O", "quadrupole_coupling_size_MHz": 0.295, "highest_NQR_line_MHz": 0.088}, "O2": {"Vzz_1e21_V_per_m2": -3.84, "asymmetry": 0.45, "isotope": "17O", "quadrupole_coupling_size_MHz": 2.38, "highest_NQR_line_MHz": 0.687}}}, "structure": {"cell": {"a": 7.23, "c": 5.91}, "sites": [["K", "2a", 0, 0, 0], ["Ac", "4h", 0.1806, 0.6806, 0.5], ["Ru", "2d", 0, 0.5, 0], ["O", "2b", 0, 0, 0.5], ["O", "8k", 0.3712, 0.8712, 0.2412]], "relaxed_in": "r²SCAN", "starting_structure": "a calculated one from the Alexandria database"}, "ground_state": {"method": "r²SCAN", "program": "dft", "energy_above_hull_meV_per_atom": 17, "magnetic_order": "antiferromagnetic"}, "notes_on_the_results": {"notes": ["The remaining notes are on the crystal's structure and ground state.", "Without a U, the gap in r²SCAN of a compound with moments on an open d shell can be several times too narrow."]}, "run_times": {"this_property": ["r²SCAN single point with electric field gradients (36 atoms, 64 k-points, spin-polarised): 42 s on 16 vCPUs (Intel Xeon)."]}}